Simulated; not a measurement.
{"formula": "La4RuCu", "space_group": "C2/c", "property": "orbital make-up of the electronic states", "method": {"name": "r²SCAN, with Löwdin's projections of the states", "program": "our DFT code", "known_error": "In our tests on 61 crystals, our DFT code and VASP agreed within 0.05 eV on a centre and 1 point on a share nine times in ten, but another choice of orbitals often changes a share by 10 to 60% of itself, and typically moves a centre by 0.1 eV, or by 0.3 for an early metal's d and 0.7 for a metal's p."}, "notes": ["Our DFT code projects the states on free atoms' orbitals, made orthogonal by Löwdin's method, and our own script averages over energy, so counts and shares are approximate.", "A shell's centre is the mean energy of the middle 80% of its filled states, over all its element's atoms, and its marks are the means around their 10% and 90% points. Its count includes its share of the bonds, so a formally empty shell has one too.", "Energies are from the Fermi level, and states are counted down to −12 eV, or −17 for La 5d. A shell may have gaps between its marks, so its centre is a mean and needn't be a level. Weight in a distant band can pull a mark far out, and the centre too.", "Densities of states are of both spins, and are converged to about 5%, except beside narrow peaks and in dips. Those at the Fermi level are averaged over about 0.1 eV, so beside a steep edge they take in its tail.", "The rest of the states lies in shells that aren't named, such as most elements' outer s, or in no orbital, as between the atoms. Most metals' empty p shells aren't projected on, so their neighbours' counts and shares take in part of that weight.", "The d shell of La is wide enough to take in part of the neighbours' states, so its weight in the filled states and at the Fermi level can be too high.", "The f shell of La is empty in the free atom, so its count is mixed in from other states, and its weight in the filled states and at the Fermi level depends much on the projection."], "structure": {"cell": {"a": 8.969, "b": 13.796, "c": 6.398, "beta": 120.7}, "sites": [["La", "8f", 0.1205, 0.1859, 0.0841], ["La", "8f", 0.2148, 0.4328, 0.311], ["Ru", "4e", 0, 0.0085, 0.25], ["Cu", "4e", 0, 0.6241, 0.25]], "relaxed_in": "r²SCAN", "starting_structure": "a calculated one from the Alexandria database"}, "values": {"filled_shells": {"La 5d": {"electrons_per_atom": 2.3, "centre_eV": -1.47, "lower_mark_eV": -3.3, "upper_mark_eV": -0.2}, "La 4f": {"electrons_per_atom": 0.2, "centre_eV": -1.37, "lower_mark_eV": -2.9, "upper_mark_eV": -0.2}, "Ru 4d": {"electrons_per_atom": 7.3, "centre_eV": -2.14, "lower_mark_eV": -2.9, "upper_mark_eV": -1.2}, "Cu 3d": {"electrons_per_atom": 9.7, "centre_eV": -3.06, "lower_mark_eV": -3.2, "upper_mark_eV": -2.8}}, "states_at_the_fermi_level_per_eV_per_atom": 1.08, "mean_states_per_eV_per_atom_in_ranges_from_the_fermi_level": {"−1.5 to 0 eV": 0.89, "−0.3 to 0 eV": 1.12, "0 to 0.3 eV": 1.05, "0 to 1.5 eV": 1.22}, "shares_at_the_fermi_level_percent": {"La 5d": 69, "Ru 4d": 8, "La 4f": 7, "Cu 3d": 2, "the rest": 14}, "states_at_the_fermi_level_per_eV_per_atom_of_its_element": {"La 5d": 1.12, "La 4f": 0.11, "Ru 4d": 0.53, "Cu 3d": 0.12}}, "ground_state": {"method": "r²SCAN", "program": "our DFT code", "energy_above_hull_meV_per_atom": 72, "magnetic_order": "none"}, "notes_on_the_results": {"notes": ["Within 1.5 eV of the Fermi level the density of states, per eV and atom and averaged over about 0.1 eV, is highest (1.90) at the upper end of that range. Within 1.5 eV of the Fermi level it is lowest (0.68) at the lower end of that range."]}, "run_times": {"this_property": ["Our DFT code, r²SCAN single point with density of states (12 atoms, 6×6×6 k-mesh, 12×12×12 k-mesh for the density of states): 1.9 min on 16 vCPUs (AMD EPYC)."]}}